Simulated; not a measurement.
{"formula": "KYAs2O7", "space_group": "C2", "property": "relaxed structure and formation energy", "method": {"name": "r²SCAN", "program": "dft", "known_error": "On oxides and halides in our tests, it missed measured formation enthalpies by 0.07 eV per atom and volumes by 1% on average. Its competing phases and elements may have used any of our builds. Put on one zero, their energies agreed within 0.13 meV per atom in nine of ten, but about one magnetic run in fifty ended in another state."}, "notes": ["The hull is built from a list of measured and predicted phases of these elements, in the same method. Most of those were relaxed by a learned potential and then loosely by DFT, which in a few left the potential's cell as it was.", "In our tests the cohesive energies of 22 transition metals missed by 0.4 eV per atom on average, and a compound carries its elements' errors in proportion.", "A label such as O1 counts that element's sites, in the structure's order.", "The formation energy is relative to bcc K, hcp Y (ferromagnetic in r²SCAN, unlike the real metal; the moments lower that metal by about 40 meV per Y atom), black As (not its usual form) and O₂ molecules.", "Our list of phases has no other structure of this formula, so none was compared.", "The gap in r²SCAN is typically 20 to 30% too narrow, by our tests."], "values": {"formation_energy_eV_per_atom": -2.155, "energy_above_hull_meV_per_atom": 34, "cohesive_energy_eV_per_atom": 4.94, "band_gap_eV": 4.62, "gap_is_direct": false, "least_direct_gap_eV": 4.65, "density_g_per_cm3": 3.84, "volume_Å3_per_atom": 15.31, "magnetic_order": "none", "dimensions_of_bonding": 3, "is_polar": true, "nearest_neighbours_Å": {"As–O": 1.66, "Y–O": 2.21, "K–O": 2.55}, "neighbours": {"K": "8 O (4 at 2.55 to 2.59 and 4 at 3.11 to 3.12 Å)", "Y": "6 O (2 at 2.21, 2 at 2.26 and 2 at 2.32 Å) [YO₆ octahedron, angles 80 to 103°]", "As": "4 O (1 at 1.66, 2 at 1.67 and 1 at 1.78 Å) [AsO₄ tetrahedron, angles 101 to 116°]", "O1": "2 As at 1.78 Å (133° apart) and 2 K at 3.12 Å", "O2 and O4": "1 As at 1.66 to 1.67 Å, 1 Y at 2.21 to 2.32 Å and 1 K at 2.55 to 2.59 Å", "O3": "1 As at 1.67 Å, 1 Y at 2.26 Å and 1 K at 3.11 Å"}, "shortest_distances_of_other_pairs_Å": {"K–Y": 3.67}, "lowest_mixture_of_other_formulas": [{"formula": "YAsO4", "space_group": "I4_1/amd", "share_of_atoms": 0.545, "formation_energy_eV_per_atom": -2.621, "structure_is_from": "the Materials Project"}, {"formula": "KAsO3", "space_group": "Pbcn", "share_of_atoms": 0.455, "formation_energy_eV_per_atom": -1.671, "structure_is_from": "the Materials Project"}], "energy_above_that_mixture_meV_per_atom": 34}, "structure": {"cell": {"a": 7.382, "b": 9.306, "c": 4.975, "beta": 99.85}, "sites": [["K", "2a", 0, 0, 0], ["Y", "2a", 0, 0.6053, 0], ["As", "4c", 0.2063, 0.2787, 0.4247], ["O", "2b", 0, 0.2026, 0.5], ["O", "4c", 0.1477, 0.7836, 0.2818], ["O", "4c", 0.159, 0.4367, 0.2697], ["O", "4c", 0.2298, 0.6548, 0.7823]], "relaxed_in": "r²SCAN", "before_relaxation": {"source": "a guess, made by putting other elements into a known structure and scaling its cell", "space_group": "C2", "cell": {"a": 7.303, "b": 9.264, "c": 5.055, "beta": 102.21}, "sites": [["K", "2a", 0, 0, 0], ["Y", "2a", 0, 0.6152, 0], ["As", "4c", 0.2116, 0.2849, 0.4142], ["O", "2b", 0, 0.2105, 0.5], ["O", "4c", 0.1262, 0.7956, 0.2836], ["O", "4c", 0.1697, 0.4496, 0.2547], ["O", "4c", 0.2433, 0.65, 0.8008]]}}, "notes_on_the_results": {"notes": ["DFT reaches this structure both by itself and after a learned potential has taken the relaxation's first steps. No distortion of lower symmetry was looked for, except any that an order of spins or orbitals brings, so the crystal may be unstable against one.", "Through its 6 O, Y shares corners with 6 As. Through its 4 O, As shares corners with 3 Y and 1 As (As–O–As 133°). That count leaves out K.", "No moments survive from a start with parallel spins.", "The band gap is indirect, from a point near k = (0.16, 0, 0.34) to Γ. The least direct gap lies at Γ. Here k is in the reciprocal axes of the conventional cell."]}, "run_times": {"relaxation_and_ground_state": ["The learned potential PET-MAD, first guess at the structure, which DFT may not use (11 atoms): 11 s on 4 vCPUs (AMD EPYC).", "r²SCAN single point, 3 runs (11 atoms): from 12 s (60 k-points, spin-polarised) to 22 s (250 k-points) on 4 vCPUs (Intel Xeon), summing to 46 s.", "r²SCAN relaxation, 2 runs (11 atoms): 14 s (36 k-points, 7 steps) and 18 s (60 k-points, 6 steps) on 4 vCPUs (Intel Xeon).", "r²SCAN single point with band energies (11 atoms, 60 k-points, bands at 118 k-points): 10 s on 16 vCPUs (Intel Xeon).", "r²SCAN single point with band energies, 2 runs (11 atoms, 60 k-points): 8 s (bands at 10 k-points) and 14 s (bands at 30 k-points) on 4 vCPUs (Intel Xeon).", "Together these used 10 vCPU-minutes."]}}